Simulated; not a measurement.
{"material": "A free film of polar orthorhombic (Pca2₁) Hf0.5Zr0.5O2 with (001) faces, 6 layers of cations thick, at its crystal's own lattice, with 2 × (O added as a peroxide) on each face of the cell", "series": ["A free film of polar orthorhombic (Pca2₁) Hf0.5Zr0.5O2 with (001) faces, 6 layers of cations thick, at its crystal's own lattice, with both faces ended alike. What changes is the ending.", "A free film of a compound in the phase polar orthorhombic (Pca2₁) with (001) faces, 6 layers of cations thick, at its crystal's own lattice, with 2 × (O added as a peroxide) on each face of the cell. What changes is the compound.", "A free film of Hf0.5Zr0.5O2 with faces that come from the fluorite cube's {100}, 6 layers of cations thick, at its crystal's own lattice, with 2 × (O added as a peroxide) on each face of the cell. What changes is the phase and its face.", "A free film of polar orthorhombic (Pca2₁) Hf0.5Zr0.5O2 with (001) faces, 6 layers of cations thick, at its crystal's own lattice, with n × (O added as a peroxide) on each face of the cell. What changes is the number n."], "method": "Plane-wave PAW DFT in VASP 6.6.1, with static nuclei and a 600 eV cutoff, on a neutral periodic film of Zr6Hf6O28 with 14 Å of vacuum and a dipole correction. It was cut from the crystal's r²SCAN+rVV10 structure (indexed on a cell of 5.249, 5.038 and 5.061 Å at 90.0°, 90.0° and 90.0°), with a face of 5.038 × 5.249 Å at 90.0°. Hf and Zr fill alternate planes, which cross the film. Energies are on a 2×2 k-mesh that is shifted off Γ. Levels are on a 2×2 one with Γ, which can miss a band's edge, and so are HSE06's energies, as differences from r²SCAN+rVV10's. One-shot HSE06 is HSE06's energy and levels on r²SCAN+rVV10's orbitals, without self-consistency. There is no vibrational energy, substrate or electrode. The learned potential PET-MAD, with an electrostatic term of ours, relaxed 811 arrangements of a face on 1 cut of the crystal, with the inside held, and then 52 whole films. It also relaxed 2 starts made from the forms that like films take at another thickness or strain, in a smaller cell or in a like compound, or from its own with Hf and Zr exchanged. This film comes from such a start. With steps from PET-MAD, r²SCAN+rVV10 relaxed 6 structures, and this is the lowest. The others ended +0.21, +0.37, +0.52, +0.62 and +0.91 eV from it. One that only DFT keeps may have little or no barrier against leaving its phase. No larger cell was searched, and no other phase unless this film or a like one fell into it. Every atom was free, with no symmetry. The other functionals' values are single points on that structure and on its crystal's. By our own marks, a film keeps its phase if at most a twentieth of its middle layers' bonds break, as few are new, and as vectors they lie within 0.35 Å of the crystal's on average. A bond that moves by over 1.2 Å counts as broken.", "known_errors": ["We have no measured energy for this sort of ending.", "The crystals' ionisation energies in HSE06, one-shot or self-consistent, against 9 from photoemission on oxides and GaN: 7% off on average (our mark is 10%), and 3 are too large in size; the changes between them are 71% off (mark 50%), and 24 of 27 go the right way. This missed our marks.", "A search with twice the effort, from another seed, found a lower form, by over 0.02 J/m², in 3 of 34 films with an ending or moved ions that keep their phase. The largest gain was 0.09 J/m², or 8% of their mean surface energy.", "The records give the forms so found, but a film with no such start may have missed as much.", "In PBEsol, Quantum ESPRESSO's energies for each area differ from VASP's by 1.1% on average, in 82 of our bare films.", "On average over the 306 of our bare Hf0.5Zr0.5O2 films that had both, one-shot HSE06 differs from self-consistent HSE06 by 0.2% in the energy for each area, +0.05 eV (+0.6%) in the ionisation energy and +0.13 eV (+2.4%) in the gap."], "doubts": ["Some of these results are doubtful; see the notes after them."], "thickness_at_the_crystal's_density_nm": 1.52, "r²SCAN+rVV10_phase": "Of the 42 bonds that its middle has as cut, it has broken 8, and it has made 5 new. As vectors they lie 0.83 Å from the crystal's. The coordination there is 6.6. So it has left its phase, as it was cut. Of the compound's crystals that we calculated, each turned and strained to fit, the nearest to its middle is monoclinic (P2₁/c), with the atoms a root-mean-square 0.20 Å off, and the next is non-polar orthorhombic (Pbcn), at 0.32 Å. That is no close fit.", "energies": {"about": "The film's energy over that of its crystal and the gases, for the area of its two faces, so it's their mean. The cell takes up 2 O2, as free molecules at 0 K.", "excess_energy_J_per_m2": {"r²SCAN+rVV10": 2.077, "r²SCAN": 1.891, "PBEsol": 1.639, "LDA": 1.61, "one-shot HSE06": 1.867, "HSE06": 1.852, "spread_as_percent_of_the_main_value": 22}, "the_compound's_usual_phase": "monoclinic (P2₁/c)", "the_film's_energy_over_that_phase's_crystal_and_the_gases_meV_per_cation": {"r²SCAN+rVV10": 610.7, "r²SCAN": 575.5, "PBEsol": 506.6, "LDA": 486.9, "one-shot HSE06": 580.4, "HSE06": 576.5}, "its_own_crystal's_part_of_that_meV_per_cation": {"r²SCAN+rVV10": 39.3, "r²SCAN": 55.3, "PBEsol": 55.8, "LDA": 43.9, "one-shot HSE06": 66.7, "HSE06": 67.1}, "coverage": "7.56 × (O added as a peroxide) per nm²", "energy_of_the_change_from_the_bare_film_eV": {"for": "each (O added as a peroxide)", "r²SCAN+rVV10": 0.246, "r²SCAN": 0.345, "PBEsol": 0.185, "LDA": -0.1, "one-shot HSE06": 0.458, "HSE06": 0.448, "methods_agree_on_the_sign": "no"}}, "r²SCAN+rVV10_stress": {"about": "The film's stress beyond its crystal's, as the mean of its two faces. It's positive where a face would shrink, and x is along the cell's first axis.", "excess_stress_N_per_m": {"xx": -2.04, "yy": 2.8, "xy": 2.38}}, "r²SCAN+rVV10_polarisation": {"the_crystal's_bound_charge_by_formal_charges": "0.91 e on each face of the cell (55 μC/cm²), positive on the bottom"}, "levels_eV": {"the_top's_vacuum_over_the_bottom's": {"r²SCAN+rVV10": -0.02, "r²SCAN": -0.02, "PBEsol": -0.02, "LDA": -0.02, "HSE06": -0.02}, "about_the_edges": "Against the vacuum beside each face. The film's own edges are its last filled and first empty levels, wherever in the film they lie.", "the_film's_own_edges": {"r²SCAN+rVV10": {"top": {"ionisation_energy": 7.61, "electron_affinity": 4.32}, "bottom": {"ionisation_energy": 7.63, "electron_affinity": 4.34}, "gap": 3.29}, "one-shot HSE06": {"top": {"ionisation_energy": 8.48, "electron_affinity": 3.77}, "bottom": {"ionisation_energy": 8.5, "electron_affinity": 3.79}, "gap": 4.71}, "HSE06": {"top": {"ionisation_energy": 8.5, "electron_affinity": 3.94}, "bottom": {"ionisation_energy": 8.52, "electron_affinity": 3.96}, "gap": 4.57}}, "a_triplet's_energy_over_this_state_in_r²SCAN+rVV10": "about 3.2. "}, "r²SCAN+rVV10_structure": {"about": "Coordinations are Hoppe's effective ones, with their weighted bond lengths. An anion's charge is Bader's, with its hydrogens'. A face's anions are those down to 1.2 Å under its outer layer of cations.", "space_group_within_0.05_A": "P1", "its_cut_leaves_two_like_faces": false, "the_crystal": {"coordination": 6.8, "bond_A": 2.139, "bader_charge_e": 2.67, "anions": ["4 O on 3 cations at 2.11 Å, -1.33 e", "4 O on 4 cations at 2.18 Å, -1.34 e"]}, "layers_of_cations_from_the_top": {"coordination": [6.6, 6.5, 6.6, 6.6, 6.5, 6.5], "bond_A": [2.109, 2.128, 2.13, 2.13, 2.127, 2.106], "bader_charge_e": [2.61, 2.67, 2.66, 2.66, 2.67, 2.61]}, "spacings_between_them_A": [2.628, 2.643, 2.64, 2.642, 2.641], "their_changes_from_the_crystal's_percent": [3.9, 4.4, 4.3, 4.4, 4.4], "each_face's_anions_and_any_foreign_ones_inside": {"top": ["1 O on 3 cations at 2.06 Å, -1.29 e", "1 O on 4 cations at 2.23 Å, -1.36 e", "1 O of a peroxide on 1 cation at 2.01 Å, -0.51 e", "3 O of a peroxide on 2 cations at 2.14 Å, -0.69 e"], "bottom": ["1 O on 3 cations at 2.06 Å, -1.29 e", "1 O on 4 cations at 2.24 Å, -1.36 e", "1 O of a peroxide on 1 cation at 2.02 Å, -0.51 e", "3 O of a peroxide on 2 cations at 2.14 Å, -0.69 e"]}, "cell_A": [[5.038, 0.0, 0.0], [-0.002, 5.249, 0.0], [0.0, 0.0, 30.8]], "fractional_positions": {"O": "0.5926 0.1045 0.7728; 0.1385 0.3944 0.7513; 0.9253 0.5938 0.7484; 0.5367 0.9267 0.7369; 0.0305 0.9941 0.6911; 0.5090 0.3861 0.6792; 0.0095 0.4643 0.6642; 0.4504 0.8514 0.6513; 0.9569 0.9135 0.6069; 0.5026 0.2980 0.5918; 0.0046 0.3729 0.5806; 0.5498 0.7651 0.5644; 0.0464 0.8245 0.5215; 0.5015 0.2080 0.5057; 0.9984 0.2852 0.4952; 0.4502 0.6747 0.4782; 0.9547 0.7355 0.4355; 0.4983 0.1206 0.4203; 0.0007 0.1958 0.4091; 0.5499 0.5854 0.3926; 0.0485 0.6507 0.3492; 0.4888 0.0282 0.3368; 0.9855 0.1093 0.3213; 0.4650 0.5029 0.3083; 0.9611 0.5850 0.2641; 0.5631 0.9040 0.2513; 0.3506 0.1043 0.2495; 0.9122 0.4138 0.2272", "Hf": "0.7916 0.2392 0.7209; 0.2134 0.1611 0.6351; 0.7922 0.0745 0.5498; 0.2096 0.9842 0.4641; 0.7900 0.8947 0.3779; 0.2408 0.8152 0.2942", "Zr": "0.2602 0.6876 0.7076; 0.7115 0.6075 0.6228; 0.2909 0.5159 0.5365; 0.7101 0.4257 0.4507; 0.2873 0.3395 0.3653; 0.7084 0.2630 0.2775"}}, "notes_on_the_results": {"doubts": ["This film has left the phase that it was cut from, so its values are those of the lowest form that was found, and its energy for each area isn't that phase's surface energy. ", "The bare film leaves this phase, so the energy of the change from it includes that, and is only rough. "]}, "run_times": ["a crystal's r²SCAN+rVV10 relaxation in VASP, with steps from PET-MAD, 6 runs (12 to 24 atoms): 219 to 776 s each on 16 vCPUs (AMD EPYC, Intel Xeon).", "a search of the faces with the learned potential PET-MAD, 5 runs (36 to 40 atoms): 232 to 510 s each on 16 vCPUs (AMD EPYC, Intel Xeon).", "a film's r²SCAN+rVV10 relaxation in VASP, with steps from PET-MAD, 17 runs (36 to 40 atoms): 670 to 4,136 s each on 16 vCPUs (AMD EPYC, Intel Xeon).", "relaxations with the learned potential PET-MAD, 4 runs (36 to 40 atoms): 29 to 91 s each on 8 vCPUs (AMD EPYC, Intel Xeon).", "a film's single points in VASP, in r²SCAN+rVV10, r²SCAN, PBEsol and the LDA, with Bader's charges by critic2, 2 runs (36 to 40 atoms): 469 to 700 s each on 16 vCPUs (AMD EPYC, Intel Xeon).", "a film's r²SCAN+rVV10 single point in VASP, as a triplet (40 atoms): 1,072 s on 16 vCPUs (Intel Xeon).", "a film's one-shot HSE06 single point in VASP, after one in r²SCAN+rVV10, 2 runs (36 to 40 atoms): 390 to 474 s each on 16 vCPUs (AMD EPYC, Intel Xeon).", "a film's HSE06 single point in VASP, after one in r²SCAN+rVV10, 2 runs (36 to 40 atoms): 2,094 to 3,081 s each on 32 vCPUs (AMD EPYC).", "a crystal's single points in VASP, in r²SCAN+rVV10, r²SCAN, PBEsol and the LDA, with Bader's charges by critic2 (12 atoms): 192 s on 8 vCPUs (AMD EPYC).", "a crystal's one-shot HSE06 single point in VASP, after one in r²SCAN+rVV10, 3 runs (12 atoms): 125 to 210 s each on 8 vCPUs (AMD EPYC).", "a crystal's HSE06 single point in VASP, after one in r²SCAN+rVV10 (12 atoms): 576 s on 16 vCPUs (Intel Xeon).", "a crystal's single points in VASP, in r²SCAN+rVV10, r²SCAN, PBEsol and the LDA, with Bader's charges by critic2, 2 runs (12 atoms): 215 to 322 s each on 16 vCPUs (AMD EPYC).", "a crystal's HSE06 single point in VASP, after one in r²SCAN+rVV10, 2 runs (12 atoms): 929 to 1,308 s each on 32 vCPUs (AMD EPYC).", "a molecule's r²SCAN+rVV10 relaxation in VASP, with steps from PET-MAD, and its single points in the other functionals (2 atoms): 832 s on 16 vCPUs (AMD EPYC)."]}